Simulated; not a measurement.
{"formula": "Ca3AuSn3Bi2", "space_group": "P-62m", "property": "plasma frequency and Fermi velocity", "method": {"name": "r²SCAN+rVV10", "program": "The DFT code and BoltzTraP2 26.3.1", "known_error": "In our tests on 28 metals, its plasma frequencies missed the measured ones by 13% in the median and were mostly too high, most of all in the magnets Fe and FeSn, at 1.7 and 2.6 times the measured."}, "notes": ["BoltzTraP2 interpolated the bands from 480 irreducible k-points. The sums over the Fermi surface are at 300 K, without spin–orbit coupling. The plasma frequency is Drude's, unscreened. All electrons are taken to have one mean free path λ, which isn't calculated. Correlations that make electrons heavier are left out."], "structure": {"cell": {"a": 8.172, "c": 4.386}, "sites": [["Ca", "3f", 0.3856, 0, 0], ["Au", "1a", 0, 0, 0], ["Sn", "3g", 0.7681, 0, 0.5], ["Bi", "2d", "1/3", "2/3", 0.5]], "relaxed_in": "r²SCAN+rVV10", "starting_structure": "a calculated one from the Alexandria database"}, "values": {"plasma_frequency_eV": 4.51, "rms_fermi_velocity_1e5_m_per_s": 6.88, "resistivity_times_mean_free_path_1e-16_ohm_m2": 17.8, "lowest_plasma_frequency_eV": 3.5, "highest_plasma_frequency_eV": 4.94, "resistivity_times_mean_free_path_along_best_axis_1e-16_ohm_m2": 14.9, "resistivity_times_mean_free_path_along_worst_axis_1e-16_ohm_m2": 28.7}, "ground_state": {"method": "r²SCAN+rVV10", "program": "dft", "energy_above_hull_meV_per_atom": 77, "magnetic_order": "none"}, "notes_on_the_results": {"notes": ["The plasma frequency is 4.94 eV in the ab plane and 3.50 along c, with a root mean square of 4.51. On their own k-mesh, these sums have 0.46 states per eV and atom at the Fermi level.", "The resistivity times λ is 14.9 × 10⁻¹⁶ Ω m² in the ab plane and 28.7 along c, with a harmonic mean of 17.8."]}, "run_times": {"this_property": ["r²SCAN+rVV10 single point with band energies (9 atoms, 225 k-points, bands at 42 k-points): 29 s on 4 vCPUs (AMD EPYC).", "r²SCAN+rVV10 single point with band energies, 6 runs (9 atoms, 225 k-points): from 14 s (bands at 80 k-points) to 29 s (bands at 320 k-points) on 16 vCPUs (AMD EPYC), summing to 2.3 min.", "BoltzTraP2, band interpolation and Boltzmann transport, 4 runs (9 atoms): from 8 s (6 bands, 80 irreducible k-points) to 9 s (6 bands, 209 irreducible k-points) on 4 vCPUs (AMD EPYC), summing to 34 s.", "Together these used 41 vCPU-minutes."]}}